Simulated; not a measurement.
{"material": "amorphous SiO₂/largely crystalline HfO₂ with an oxide layer of 50% Ca and 50% Pb", "family": "dipole layers between amorphous silica and largely crystalline hafnia", "design": {"dopant": "Ca", "codopant": "Pb", "share": 50}, "added_cations_1e14_per_cm2": {"Ca": 3.63, "Pb": 3.63}, "method": "Learned potentials made this structure. NEP89 quenched the two films, and PET-MAD relaxed them, and then, with every mass set to 25 u, melted the middle of the stack at 5000 K, held it at 3200 K for 4.5 ps, cooled it to 1400 K in 9 ps and then to 100 K, and relaxed it. r²SCAN at 500 eV (PAW, Γ point, dipole correction) then relaxed it for up to 12 steps, towards 0.12 eV/Å. Atoms tagged 0 stayed where the potentials put them, and those tagged 2 moved as one body. The undoped stacks' and crystalline oxides' values were calculated beforehand in the DFT code, with the same PAW files. A threshold shift is the vacuum step of a blank, which is the same stack with a layer of HfO₂, less this stack's.", "check_against_measurements": "This method missed its check: for six elements, differences between mean shifts were 0.32 V off, where 0.25 was allowed and predicting no change gives 0.44. That supports a large change's direction, and not its size. The other quantities are unchecked. No measured shift was compared for Ca. No measured shift was compared for Pb.", "limits": "There is no silicon channel, gate metal or fixed charge, and the layer was put at the interface by hand. The potentials have no explicit long-range electrostatics. PET-MAD's energies favour large dipoles more than r²SCAN's do, so it probably exaggerates differences between layers. The slab's free faces can set its gap. The melt's height is fixed by an assumed volume for each oxide, which the added thickness mostly repeats.", "note": "This is one small glass. Its step scatters from glass to glass by 0.6 to 1.2 V, depending on the layer, so only the mean of many is a prediction. A state's shares are as the DFT code divides it among the atoms, and another division would give other shares.", "zero_of_the_shifts": "The blank only adds HfO₂ to HfO₂, which should shift nothing, yet its vacuum step lies 0.26 ± 0.05 V from that of the stack with no layer, for an unknown cause. So the zero of these shifts is unsure by about that much, and those from the blank were mostly more negative than the measured ones.", "threshold_shift_of_all_cells_V": {"mean": -0.841, "standard_error": 0.073, "cells": 128, "mean_from_the_stack_with_no_layer": -0.576}, "r2SCAN": {"vacuum_step_hafnia_less_silica_eV": -0.745, "slab_gap_eV": 3.509, "highest_filled_state_shares": {"O": 0.71, "Si": 0.02, "Hf": 0.03, "Pb": 0.24, "Ca": 0.01}, "lowest_empty_state_shares": {"O": 0.41, "Si": 0.0, "Hf": 0.59, "Pb": 0.0, "Ca": 0.0}, "threshold_shift_V": -0.779, "largest_force_left_eV_per_angstrom": 0.078, "dopants": {"Ca": {"effective_coordination_number": 4.75, "oxygen_bond_angstrom": 2.339, "share_of_its_oxygens_on_Si": 0.56, "share_of_its_oxygens_on_Hf": 0.56}, "Pb": {"effective_coordination_number": 3.93, "oxygen_bond_angstrom": 2.422, "share_of_its_oxygens_on_Si": 0.46, "share_of_its_oxygens_on_Hf": 0.62}}, "Si_O_Si_bridges": 42, "oxygens_on_one_Si": 12, "O_O_bonds": 0}, "structure_from_the_learned_potentials": {"cell_angstrom": [10.5, 10.5, 29.0], "elements": "O Si Si O O O Si O O O O Si O Si Si O Si Si O O O Si Si O O O O O O O O O Si O O O Si Si O O O Si O O O O Si O Si O Si O O O O Si O O Si Si O O Si Si O O Si O Si O O O Hf O O Hf O O Hf O O O Hf Hf Hf O O Hf O O Hf O O Hf O O O Hf O O O O O O Hf Hf O O O O O O O O O O O Hf Hf O O O O O O Hf Hf O O Hf O O Hf Hf Hf O O O O Hf O Hf Hf Hf Pb O Ca Pb O Ca Ca O O Ca Pb O O O Pb O", "tags": "1101111001111010111110111011011110010100000000110000011001111100100100001221221122211221221112221111111221112112122212211121221222112222211112211111111111111111", "positions_angstrom": [[1.768, 2.235, 8.798], [2.028, 8.579, 9.406], [0.545, 3.571, 8.842], [1.102, 8.7, 13.325], [0.311, 3.621, 10.423], [0.069, 2.247, 12.765], [4.984, 3.331, 13.024], [4.433, 6.752, 5.255], [5.133, 9.379, 5.751], [8.578, 9.348, 10.352], [4.798, 5.459, 9.506], [6.905, 3.823, 11.658], [9.523, 7.565, 12.058], [8.955, 9.348, 6.892], [5.716, 9.119, 14.804], [5.259, 4.156, 5.311], [0.68, 7.72, 12.09], [8.443, 7.831, 10.886], [4.228, 8.026, 11.986], [4.321, 1.514, 9.762], [4.164, 4.082, 16.192], [8.358, 6.497, 8.145], [5.668, 8.727, 11.777], [5.894, 2.514, 11.885], [3.494, 3.742, 12.795], [4.256, 7.725, 7.692], [8.762, 6.721, 9.702], [8.346, 3.596, 12.241], [6.817, 6.023, 8.069], [5.501, 2.723, 14.457], [6.903, 7.696, 11.415], [6.147, 7.637, 15.207], [5.654, 0.544, 9.493], [9.848, 2.943, 7.868], [9.446, 10.3, 8.105], [5.969, 9.491, 13.203], [4.066, 5.213, 5.689], [2.689, 1.214, 9.7], [5.896, 3.523, 7.721], [5.955, 1.586, 5.796], [10.474, 4.151, 5.578], [6.244, 3.152, 6.175], [1.408, 8.662, 7.928], [2.59, 8.597, 5.688], [10.284, 9.016, 5.966], [8.441, 7.936, 7.465], [4.879, 2.666, 15.999], [9.809, 1.178, 10.387], [6.064, 0.06, 6.409], [7.864, 3.404, 5.989], [1.165, 8.214, 6.395], [2.559, 4.74, 5.241], [1.379, 4.453, 7.744], [7.277, 0.97, 9.514], [1.899, 1.423, 11.133], [1.242, 4.994, 6.193], [0.971, 6.608, 6.224], [2.758, 7.027, 9.477], [0.4, 2.103, 11.22], [8.77, 0.244, 9.554], [5.568, 9.826, 10.564], [6.951, 4.226, 10.07], [9.262, 3.897, 6.653], [3.867, 6.323, 8.482], [2.727, 10.06, 9.491], [5.434, 0.229, 7.909], [4.122, 8.143, 6.094], [1.027, 8.506, 10.659], [6.134, 4.733, 8.782], [9.126, 5.378, 7.295], [7.634, 10.082, 6.252], [3.843, 5.244, 7.288], [8.103, 0.801, 16.376], [5.544, 7.762, 21.942], [5.543, 10.485, 21.749], [9.221, 10.022, 19.642], [9.044, 7.761, 21.941], [7.296, 5.275, 23.703], [1.944, 0.827, 19.545], [7.396, 1.339, 20.07], [9.046, 10.484, 21.749], [0.293, 2.834, 23.753], [9.044, 3.982, 23.33], [5.611, 2.261, 19.149], [5.515, 9.289, 19.794], [3.793, 5.276, 23.704], [9.042, 2.51, 21.941], [2.575, 4.668, 19.672], [3.793, 8.084, 23.755], [7.294, 2.834, 23.759], [9.208, 6.286, 19.287], [3.331, 9.435, 19.363], [6.783, 5.632, 17.525], [9.045, 9.231, 23.332], [0.295, 8.083, 23.755], [0.295, 0.026, 23.706], [2.264, 8.496, 17.19], [8.793, 2.876, 19.604], [9.471, 0.0, 15.214], [1.823, 2.92, 19.082], [5.453, 7.71, 18.632], [4.455, 4.035, 19.203], [8.379, 5.252, 15.13], [0.293, 5.276, 23.704], [2.045, 3.981, 23.33], [9.008, 3.977, 16.457], [10.408, 1.349, 20.081], [7.482, 9.073, 19.922], [7.294, 0.024, 23.706], [9.336, 7.367, 17.744], [0.281, 3.908, 15.783], [9.046, 5.235, 21.746], [3.873, 1.478, 20.123], [2.045, 10.484, 21.749], [5.545, 5.236, 21.747], [5.545, 2.51, 21.943], [0.622, 9.348, 19.507], [5.545, 3.982, 23.33], [7.294, 6.646, 22.23], [3.823, 1.45, 16.159], [8.337, 2.475, 15.234], [6.981, 3.757, 19.602], [2.045, 2.51, 21.941], [0.44, 6.705, 20.15], [3.794, 2.834, 23.756], [3.794, 1.395, 22.232], [3.612, 10.088, 17.149], [7.295, 8.083, 23.757], [2.043, 5.235, 21.747], [2.044, 9.231, 23.331], [8.797, 2.2, 17.788], [5.365, 0.139, 18.335], [0.293, 6.646, 22.229], [5.545, 9.232, 23.332], [0.293, 1.395, 22.23], [2.044, 7.762, 21.939], [3.794, 0.025, 23.707], [6.594, 10.132, 15.724], [7.384, 6.442, 20.156], [2.053, 7.792, 19.066], [3.655, 6.544, 20.136], [7.293, 1.396, 22.232], [3.794, 6.646, 22.229], [5.783, 5.689, 19.181], [10.088, 4.668, 13.513], [5.912, 4.76, 12.67], [6.125, 5.44, 15.319], [2.967, 9.873, 13.089], [9.521, 4.487, 18.579], [3.493, 5.809, 11.785], [2.092, 3.106, 16.75], [2.027, 5.825, 18.267], [8.732, 10.012, 17.763], [7.239, 8.022, 17.216], [0.086, 8.613, 15.876], [6.053, 2.42, 17.142], [1.395, 6.309, 12.173], [4.128, 9.393, 15.196], [8.556, 1.315, 13.264], [1.997, 0.65, 17.623]]}, "structure_after_r2SCAN": {"cell_angstrom": [10.5, 10.5, 29.0], "elements": "O Si Si O O O Si O O O O Si O Si Si O Si Si O O O Si Si O O O O O O O O O Si O O O Si Si O O O Si O O O O Si O Si O Si O O O O Si O O Si Si O O Si Si O O Si O Si O O O Hf O O Hf O O Hf O O O Hf Hf Hf O O Hf O O Hf O O Hf O O O Hf O O O O O O Hf Hf O O O O O O O O O O O Hf Hf O O O O O O Hf Hf O O Hf O O Hf Hf Hf O O O O Hf O Hf Hf Hf Pb O Ca Pb O Ca Ca O O Ca Pb O O O Pb O", "tags": "1101111001111010111110111011011110010100000000110000011001111100100100001221221122211221221112221111111221112112122212211121221222112222211112211111111111111111", "positions_angstrom": [[1.758, 2.234, 8.782], [2.022, 8.572, 9.402], [0.545, 3.571, 8.842], [1.04, 8.786, 13.271], [0.328, 3.625, 10.422], [0.023, 2.21, 12.736], [4.908, 3.181, 12.731], [4.433, 6.752, 5.255], [5.133, 9.379, 5.751], [8.57, 9.358, 10.342], [4.795, 5.449, 9.5], [6.924, 3.804, 11.577], [9.491, 7.585, 12.054], [8.955, 9.348, 6.892], [5.566, 8.947, 14.606], [5.259, 4.156, 5.311], [0.646, 7.759, 12.072], [8.436, 7.834, 10.854], [4.204, 7.964, 11.827], [4.299, 1.511, 9.732], [3.969, 3.873, 15.814], [8.358, 6.497, 8.145], [5.633, 8.676, 11.652], [5.944, 2.458, 11.641], [3.44, 3.588, 12.39], [4.256, 7.725, 7.692], [8.8, 6.727, 9.686], [8.348, 3.63, 12.19], [6.817, 6.023, 8.069], [5.328, 2.458, 14.135], [6.884, 7.659, 11.316], [6.013, 7.453, 14.908], [5.652, 0.566, 9.48], [9.848, 2.943, 7.868], [9.446, 10.3, 8.105], [5.906, 9.454, 13.071], [4.066, 5.213, 5.689], [2.672, 1.206, 9.681], [5.896, 3.523, 7.721], [5.955, 1.586, 5.796], [10.474, 4.151, 5.578], [6.244, 3.152, 6.175], [1.408, 8.662, 7.928], [2.59, 8.597, 5.688], [10.284, 9.016, 5.966], [8.441, 7.936, 7.465], [4.695, 2.464, 15.662], [9.804, 1.198, 10.336], [6.064, 0.06, 6.409], [7.864, 3.404, 5.989], [1.165, 8.214, 6.395], [2.559, 4.74, 5.241], [1.379, 4.453, 7.744], [7.277, 0.981, 9.481], [1.869, 1.388, 11.106], [1.242, 4.994, 6.193], [0.971, 6.608, 6.224], [2.736, 7.009, 9.456], [0.389, 2.096, 11.202], [8.76, 0.25, 9.54], [5.564, 9.803, 10.478], [7.02, 4.262, 10.019], [9.262, 3.897, 6.653], [3.867, 6.323, 8.482], [2.729, 10.048, 9.488], [5.434, 0.229, 7.909], [4.122, 8.143, 6.094], [0.993, 8.51, 10.63], [6.134, 4.733, 8.782], [9.126, 5.378, 7.295], [7.634, 10.082, 6.252], [3.843, 5.244, 7.288], [7.812, 0.735, 16.163], [5.332, 7.658, 21.628], [5.331, 10.382, 21.435], [9.029, 9.936, 19.32], [8.831, 7.658, 21.627], [7.083, 5.172, 23.39], [1.731, 0.718, 19.248], [7.181, 1.24, 19.777], [8.834, 10.381, 21.436], [0.081, 2.731, 23.44], [8.832, 3.879, 23.017], [5.379, 2.158, 18.862], [5.323, 9.173, 19.514], [3.581, 5.173, 23.39], [8.83, 2.408, 21.627], [2.34, 4.568, 19.346], [3.581, 7.981, 23.442], [7.081, 2.73, 23.445], [8.991, 6.188, 19.028], [3.133, 9.317, 19.069], [6.549, 5.515, 17.248], [8.833, 9.128, 23.018], [0.082, 7.98, 23.441], [0.082, -0.077, 23.392], [2.06, 8.396, 16.906], [8.563, 2.791, 19.354], [9.164, -0.009, 14.92], [1.603, 2.821, 18.761], [5.227, 7.626, 18.316], [4.219, 3.926, 18.855], [8.294, 5.2, 14.96], [0.08, 5.173, 23.39], [1.832, 3.878, 23.016], [8.859, 3.852, 16.232], [10.203, 1.261, 19.774], [7.296, 8.974, 19.572], [7.081, -0.079, 23.392], [9.156, 7.264, 17.502], [0.117, 3.699, 15.552], [8.833, 5.132, 21.432], [3.647, 1.386, 19.82], [1.832, 10.381, 21.435], [5.332, 5.132, 21.434], [5.332, 2.407, 21.629], [0.426, 9.26, 19.194], [5.332, 3.879, 23.017], [7.081, 6.543, 21.916], [3.662, 1.227, 15.802], [8.059, 2.412, 15.023], [6.74, 3.656, 19.308], [1.832, 2.407, 21.627], [0.241, 6.598, 19.85], [3.582, 2.731, 23.443], [3.581, 1.292, 21.918], [3.452, 9.928, 16.888], [7.082, 7.98, 23.444], [1.831, 5.132, 21.434], [1.832, 9.128, 23.018], [8.566, 2.087, 17.553], [5.159, 0.051, 18.09], [0.081, 6.542, 21.916], [5.332, 9.129, 23.018], [0.08, 1.292, 21.917], [1.831, 7.659, 21.625], [3.582, -0.078, 23.393], [6.361, 9.912, 15.64], [7.152, 6.349, 19.85], [1.838, 7.682, 18.765], [3.453, 6.427, 19.818], [7.081, 1.293, 21.918], [3.581, 6.543, 21.916], [5.546, 5.584, 18.89], [10.048, 4.694, 13.41], [5.838, 4.648, 12.567], [6.018, 5.264, 15.045], [2.935, 9.896, 12.936], [9.301, 4.384, 18.329], [3.431, 5.78, 11.73], [1.929, 2.862, 16.443], [1.802, 5.735, 17.953], [8.617, 9.908, 17.424], [7.064, 7.877, 16.946], [-0.14, 8.652, 15.678], [5.845, 2.254, 16.835], [1.382, 6.363, 12.178], [3.969, 9.173, 14.949], [8.466, 1.243, 13.077], [1.848, 0.544, 17.331]]}, "run_times": ["melt and quench of 2 cells with the learned potential PET-MAD, 64 runs (160 atoms): 2,418 to 5,605 s each on 4 vCPUs (AMD EPYC, Intel Xeon).", "r²SCAN relaxation, 128 runs (160 atoms): 101 to 1,026 s each on 16 vCPUs (AMD EPYC, Intel Xeon).", "HSE06 single point, 4 runs (160 atoms): 413 to 654 s each on 16 vCPUs (AMD EPYC)."]}